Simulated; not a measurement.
{"material": "amorphous Nd₀.₇Dy₀.₃O₁.₅ on InAs", "family": "amorphous insulators on silicon, germanium and other cubic channels", "design": {"channel": "InAs", "host": "Nd", "guest": "Dy", "share": 0.3, "nitrogen": 0}, "what": "one cell of amorphous Nd₀.₇Dy₀.₃O₁.₅", "formula": "Dy12Nd28O60", "method": "Quenched from the melt with the learned potential PET-MAD, which also gave the vibrations, and relaxed with its cell in r²SCAN (our DFT code). The gap with vibrations is from one snapshot, so its difference from the gap at rest is noisy. A gap is at Γ. It passes over one filled level for every 20 anions, and up to as many empty ones that are spread over fewer than ten atoms. The optical permittivity is from r²SCAN in VASP.", "check_against_measurements": {"summary": "This method failed its check, against internal photoemission from one group on 12 channels and photoemission from seven groups on silicon. Between channels, a change in the insulator's conduction edge over the channel's valence edge was 0.68 eV off (root mean square), where 0.5 was allowed and predicting no change gives 0.70. A change of insulator was 0.69 eV off for electrons, against 0.64, and 0.87 for holes, against 0.92. Without silica, both were about twice as far off as predicting no change. Against internal photoemission, the conduction edges of insulators other than silica lay 0.5 eV too low on silicon, on average, and 0.5 eV too high on germanium. Barriers for holes were 0.7 eV too high on average, and Al₂O₃'s and HfO₂'s on silicon 0.9 to 2.3 eV too high. Nine of the alloy channels weren't compared, SiGe among them. The channel's gap, which the barrier for electrons subtracts, is unchecked, as are the density, the permittivity and the bonds.", "properties": {}}, "known_limit": "Where our DFT code holds a lanthanide's 4f shell in the core, it uses pslibrary's PAW files with an added f projector. That projector was set by agreement with VASP, so a repeat in VASP isn't wholly independent.", "caveats": ["The learned potential treated Dy as Y. DFT has Dy with its 4f shell in the core, so the edges leave out any 4f levels.", "The learned potential treated Nd as La. DFT has Nd with its 4f shell in the core, so the edges leave out any 4f levels.", "By our own rule, a cell is partly crystallised if its cations' strongest Bragg peak is over half a perfect crystal's. Glassy ones have 0.15 to 0.4 of it, and some lie between.", "The hybrid's gaps of these glasses can miss those of real films by about 2 eV either way. Silica's is 9.9 eV against a measured 8.9 (Afanas'ev and Stesmans, 2000)."], "quench_ps": 14.1, "partly_crystallised": false, "density_g_cm3": 7.156, "optical_permittivity_zz": 4.12, "gap_ev": {"r2scan": 3.793, "hse06": 4.762, "dielectric_dependent_pbe0": 5.433, "dielectric_dependent_pbe0_with_vibrations": 5.175}, "cations": {"Dy": {"anions_around": 6.083, "median_bond_angstrom": 2.273}, "Nd": {"anions_around": 6.536, "median_bond_angstrom": 2.415}}, "largest_force_left_ev_angstrom": 0.026, "structure_from_learned_potential": {"lattice_angstrom": [[11.886, 0.0, 0.0], [0.0, 11.886, 0.0], [0.0, 0.0, 11.886]], "sites_fractional": [["Dy", 0.7236, 0.4727, 0.9822], ["Dy", 0.7793, 0.1951, 0.9617], ["Dy", 0.0523, 0.3294, 0.4721], ["Nd", 0.0129, 0.5665, 0.1997], ["Nd", 0.0708, 0.0783, 0.9695], ["O", 0.5315, 0.5206, 0.4732], ["O", 0.8483, 0.3539, 0.0626], ["Nd", 0.6829, 0.1614, 0.4491], ["O", 0.0588, 0.935, 0.3767], ["O", 0.5002, 0.7516, 0.8635], ["O", 0.5719, 0.005, 0.3282], ["O", 0.7964, 0.111, 0.6249], ["O", 0.4575, 0.8289, 0.6083], ["Dy", 0.1804, 0.044, 0.2619], ["O", 0.0903, 0.1738, 0.3701], ["O", 0.858, 0.2941, 0.4617], ["O", 0.9464, 0.2101, 0.8675], ["O", 0.8395, 0.089, 0.3215], ["Nd", 0.0953, 0.8401, 0.6995], ["O", 0.6205, 0.3115, 0.3419], ["Nd", 0.8864, 0.7377, 0.942], ["O", 0.7671, 0.6792, 0.5243], ["Dy", 0.3666, 0.8523, 0.7854], ["O", 0.2289, 0.824, 0.9068], ["Nd", 0.9612, 0.0664, 0.4848], ["O", 0.166, 0.4608, 0.8147], ["Nd", 0.1768, 0.5304, 0.6254], ["Nd", 0.5734, 0.1201, 0.7236], ["O", 0.749, 0.4607, 0.6361], ["O", 0.2264, 0.177, 0.8877], ["O", 0.7896, 0.8528, 0.0887], ["O", 0.4146, 0.74, 0.1408], ["O", 0.7816, 0.8456, 0.3391], ["Nd", 0.6936, 0.0358, 0.1763], ["O", 0.9917, 0.9388, 0.8402], ["Nd", 0.2186, 0.3406, 0.1883], ["Nd", 0.4168, 0.3469, 0.4948], ["Nd", 0.9307, 0.913, 0.2132], ["O", 0.0006, 0.736, 0.2921], ["O", 0.4779, 0.989, 0.8435], ["Nd", 0.861, 0.2898, 0.6748], ["O", 0.619, 0.1978, 0.0854], ["O", 0.0533, 0.4024, 0.3007], ["O", 0.2501, 0.9737, 0.6665], ["O", 0.5975, 0.2756, 0.5901], ["Nd", 0.3423, 0.3893, 0.8948], ["Nd", 0.721, 0.4683, 0.4353], ["Nd", 0.9325, 0.2425, 0.2229], ["O", 0.3944, 0.4597, 0.6835], ["O", 0.8624, 0.537, 0.8803], ["Nd", 0.6964, 0.6989, 0.2081], ["O", 0.5538, 0.9489, 0.0771], ["O", 0.0552, 0.6919, 0.5441], ["Dy", 0.4905, 0.6302, 0.0018], ["O", 0.8133, 0.5672, 0.2789], ["O", 0.7103, 0.0468, 0.8637], ["O", 0.3799, 0.2988, 0.0735], ["O", 0.0201, 0.6876, 0.7895], ["O", 0.5601, 0.5253, 0.1682], ["Nd", 0.4417, 0.6374, 0.609], ["Nd", 0.2224, 0.7874, 0.0967], ["Nd", 0.5853, 0.4082, 0.7361], ["O", 0.3048, 0.6216, 0.4767], ["O", 0.0405, 0.1933, 0.6139], ["O", 0.2124, 0.6388, 0.2448], ["O", 0.1014, 0.9416, 0.1275], ["Dy", 0.1774, 0.637, 0.8844], ["Nd", 0.0033, 0.394, 0.9177], ["Nd", 0.1767, 0.7562, 0.3952], ["Nd", 0.8731, 0.6012, 0.68], ["O", 0.9247, 0.8943, 0.5933], ["O", 0.3208, 0.5707, 0.9767], ["O", 0.2208, 0.3541, 0.5444], ["O", 0.5388, 0.7561, 0.3387], ["O", 0.5456, 0.4721, 0.9197], ["O", 0.9907, 0.4483, 0.6198], ["O", 0.1096, 0.4345, 0.0652], ["O", 0.5836, 0.0175, 0.5573], ["O", 0.3782, 0.166, 0.5752], ["Nd", 0.4257, 0.1153, 0.9969], ["Dy", 0.6238, 0.8789, 0.9174], ["Dy", 0.4491, 0.9026, 0.2279], ["Nd", 0.6371, 0.8461, 0.4752], ["O", 0.8808, 0.0977, 0.0893], ["O", 0.7668, 0.8145, 0.8064], ["O", 0.7303, 0.3253, 0.8414], ["O", 0.4675, 0.2475, 0.8252], ["O", 0.6954, 0.6542, 0.0148], ["O", 0.1081, 0.1834, 0.1415], ["Dy", 0.8401, 0.9721, 0.7474], ["Dy", 0.5291, 0.3431, 0.1848], ["O", 0.0605, 0.6825, 0.0346], ["Dy", 0.9085, 0.7659, 0.4525], ["Nd", 0.4116, 0.5955, 0.2976], ["Nd", 0.3871, 0.9864, 0.517], ["Nd", 0.2212, 0.1817, 0.6904], ["O", 0.3002, 0.9132, 0.3496], ["O", 0.2636, 0.6935, 0.7174], ["O", 0.33, 0.0249, 0.1452], ["O", 0.3825, 0.3908, 0.2993]]}, "structure_after_r2scan": {"lattice_angstrom": [[11.725, 0.079, 0.141], [0.079, 11.838, 0.411], [0.141, 0.411, 11.634]], "sites_fractional": [["Dy", 0.7158, 0.4761, 0.9987], ["Dy", 0.7758, 0.1959, 0.9646], ["Dy", 0.0655, 0.3271, 0.4567], ["Nd", 0.0005, 0.5753, 0.209], ["Nd", 0.0761, 0.0977, 0.9628], ["O", 0.5249, 0.5197, 0.4626], ["O", 0.847, 0.3486, 0.0625], ["Nd", 0.6658, 0.1526, 0.4483], ["O", 0.0441, 0.9386, 0.3595], ["O", 0.5098, 0.7395, 0.856], ["O", 0.5594, 0.0041, 0.3354], ["O", 0.7925, 0.109, 0.6156], ["O", 0.4543, 0.819, 0.5963], ["Dy", 0.179, 0.0511, 0.2525], ["O", 0.0924, 0.176, 0.3645], ["O", 0.8697, 0.318, 0.4509], ["O", 0.9434, 0.2068, 0.8565], ["O", 0.8204, 0.1149, 0.3313], ["Nd", 0.1047, 0.8292, 0.7171], ["O", 0.5896, 0.3099, 0.353], ["Nd", 0.8826, 0.7302, 0.9433], ["O", 0.7675, 0.7175, 0.5469], ["Dy", 0.3783, 0.8424, 0.7785], ["O", 0.2401, 0.7931, 0.9041], ["Nd", 0.9547, 0.074, 0.477], ["O", 0.174, 0.4518, 0.8282], ["Nd", 0.1682, 0.5262, 0.6419], ["Nd", 0.5833, 0.109, 0.7237], ["O", 0.7491, 0.4724, 0.6167], ["O", 0.2326, 0.1909, 0.8651], ["O", 0.7869, 0.8475, 0.085], ["O", 0.4243, 0.7388, 0.1322], ["O", 0.7798, 0.8598, 0.3294], ["Nd", 0.7119, 0.0197, 0.19], ["O", 0.0152, 0.9448, 0.8504], ["Nd", 0.2173, 0.3774, 0.1485], ["Nd", 0.4157, 0.3511, 0.4951], ["Nd", 0.9502, 0.8759, 0.1883], ["O", 0.9968, 0.7229, 0.3221], ["O", 0.4808, 0.9772, 0.8472], ["Nd", 0.8556, 0.2919, 0.6606], ["O", 0.6217, 0.192, 0.0961], ["O", 0.0656, 0.4051, 0.2818], ["O", 0.2523, 0.9652, 0.6614], ["O", 0.6136, 0.2771, 0.5948], ["Nd", 0.3494, 0.3641, 0.8816], ["Nd", 0.7108, 0.4526, 0.4237], ["Nd", 0.9354, 0.246, 0.2139], ["O", 0.4036, 0.4467, 0.6873], ["O", 0.8432, 0.5489, 0.8825], ["Nd", 0.6846, 0.7037, 0.2043], ["O", 0.5672, 0.9461, 0.0868], ["O", 0.0456, 0.6908, 0.5634], ["Dy", 0.481, 0.6169, 0.9996], ["O", 0.8035, 0.5617, 0.2623], ["O", 0.7127, 0.0507, 0.8696], ["O", 0.3766, 0.2755, 0.0743], ["O", 0.0254, 0.6691, 0.8114], ["O", 0.5616, 0.5175, 0.1637], ["Nd", 0.431, 0.6292, 0.5993], ["Nd", 0.2321, 0.8134, 0.0903], ["Nd", 0.5972, 0.4034, 0.7378], ["O", 0.2932, 0.61, 0.4736], ["O", 0.0329, 0.1919, 0.6034], ["O", 0.2171, 0.6639, 0.2407], ["O", 0.1069, 0.963, 0.1177], ["Dy", 0.174, 0.61, 0.9181], ["Nd", 0.983, 0.4019, 0.8937], ["Nd", 0.174, 0.7549, 0.4005], ["Nd", 0.8693, 0.6053, 0.6833], ["O", 0.9523, 0.9131, 0.6058], ["O", 0.3184, 0.5205, 0.0106], ["O", 0.2177, 0.3537, 0.555], ["O", 0.5352, 0.7475, 0.34], ["O", 0.5483, 0.4627, 0.922], ["O", 0.9852, 0.4438, 0.6771], ["O", 0.0739, 0.4909, 0.0417], ["O", 0.5806, 0.0069, 0.5639], ["O", 0.3844, 0.1664, 0.5691], ["Nd", 0.4571, 0.106, 0.0029], ["Dy", 0.6301, 0.8648, 0.926], ["Dy", 0.451, 0.8965, 0.2318], ["Nd", 0.6305, 0.841, 0.4764], ["O", 0.8847, 0.0949, 0.0951], ["O", 0.7805, 0.8295, 0.8086], ["O", 0.7534, 0.3412, 0.8406], ["O", 0.4985, 0.2389, 0.8352], ["O", 0.6817, 0.6663, 0.0117], ["O", 0.112, 0.2102, 0.1231], ["Dy", 0.8607, 0.9887, 0.7588], ["Dy", 0.5149, 0.3365, 0.183], ["O", 0.0347, 0.7349, 0.0732], ["Dy", 0.9124, 0.7985, 0.4653], ["Nd", 0.4047, 0.5929, 0.2931], ["Nd", 0.3895, 0.9888, 0.5103], ["Nd", 0.2146, 0.169, 0.6755], ["O", 0.2935, 0.9175, 0.3536], ["O", 0.2677, 0.6786, 0.7164], ["O", 0.3283, 0.9999, 0.1264], ["O", 0.3621, 0.3959, 0.2899]]}, "run_times": ["r²SCAN and HSE06 on the channel's crystal in our DFT code (8 atoms): 52 s on 16 vCPUs (AMD EPYC).", "melt, quench and vibrations of the glass with PET-MAD, 6 runs (100 atoms): 1,893 to 3,154 s each on 4 vCPUs (AMD EPYC).", "r²SCAN relaxation of the glass in our DFT code, 6 runs (100 atoms): 210 to 644 s each on 16 vCPUs (Intel Xeon).", "levels of the glass in our DFT code, once with HSE06 and twice with dielectric-dependent PBE0, 6 runs (100 atoms): 318 to 732 s each on 16 vCPUs (Intel Xeon).", "melt and quench of the insulator on the channel with PET-MAD, 10 runs (240 atoms): 828 to 2,774 s each on 16 vCPUs (AMD EPYC, Intel Xeon).", "r²SCAN relaxation of the stack in our DFT code, 10 runs (240 atoms): 406 to 1,346 s each on 16 vCPUs (AMD EPYC, Intel Xeon)."]}